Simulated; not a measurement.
{"material": "Ag(001) on Li₂O(111) (antifluorite structure)", "family": "metal films on oxides and halides", "design": {"metal": "Ag(001)", "substrate": "Li2O(111)"}, "interface": "Ag(001) on Li₂O(111) (antifluorite structure)", "metal_structure": "fcc", "model": "A clean film on a clean face, at 0 K. It is strained to a common cell with at least six of its atoms to a layer, and never to a smaller one or a multiple of that, even where the two lattices match, so it usually meets the face at many different sites. The work of adhesion is the work to part them, or twice the metal's surface energy if that is less. The contact angle follows from it by the Young–Dupré equation.", "method": "r²SCAN+rVV10 with PAW at 450 eV, in the DFT code. The learned potential PET-MAD searched for the face's reconstruction and the film's placing, and DFT relaxed the lowest that it found, with the ceramic's lower half held and the film's outer layers rigid. There is no dipole correction. Each material's crystal and surface energy, and an insulator's band edges, were calculated once beforehand, and aren't among this design's timed runs.", "check_against_measurements": {"summary": "The work of adhesion was compared with published wetting, mostly read at second hand (Harding 1970, Ogino 1973, Li 1992, Gladkikh 2015, and others). Nearly all is of liquid drops, whose works were divided by 0.78, the median ratio of the liquids' measured tensions to the calculated surface energies. On 46 pairs, changes were 0.73 J/m² off, against 0.84 for predicting none, but changes of substrate alone were no better than predicting none, and Fe, Co and Ni on silica came out about 1 J/m² too low. So the least change is supported only for a change of metal. A single contact angle, fitted to all pairs, does better, at 0.60. Pairs that reacted in the laboratory were left out, though some are allowed here, such as Ti on MgO. The angle was not scored, and the height and the barrier are unchecked. Three pairs that were found later, on Y₂O₃ and BaTiO₃, were missed by 0.4 to 0.6 J/m², and leave those figures nearly as they are. Only 16 of the listed crystals were compared, so the rest are unchecked, as are films of Sb, Bi and compounds.", "properties": {"work of adhesion": {"bar": "missed, with an error in a change of 0.73 J/m² where at most 0.45 was allowed, and 73% of signs right where 80% were needed", "least_change_taken_as_resolved": "0.8 J/m²"}}, "failed": {"a work of adhesion's change between two substrates": "an error in a change of 0.68 J/m², against a bar of 0.45 and 0.60 for predicting no change"}}, "known_limit": "The work to part is the strained film's, while the metal's surface energy is the unstrained one. The contact angle, the cap on the work of adhesion and any interface energy therefore mix the two, and may be biased where the strain changes the film's area by over 5%, as it does in this cell. The size of that bias wasn't calculated.", "work_of_adhesion_J_per_m2": 0.66, "work_to_part_J_per_m2": 0.66, "work_to_part_before_sides_relax_J_per_m2": 0.69, "work_to_part_by_PET_MAD_J_per_m2": 0.44, "given_back_as_sides_relax_J_per_m2": {"film": 0.01, "ceramic": 0.01}, "contact_angle_degrees": 119, "metal_surface_energy_J_per_m2": 1.29, "ceramic_surface_energy_mean_of_both_faces_J_per_m2": 0.76, "first_layer_above_highest_ceramic_atom_angstrom": 2.31, "first_layer_to_nearest_ceramic_atom": {"Ag–Li": {"least_angstrom": 2.73, "mean_angstrom": 2.79, "film_atoms": 8, "film_atoms_near_the_least": 8, "near_means_within_angstrom": 0.35}, "Ag–O": {"least_angstrom": 2.94, "mean_angstrom": 3.14, "film_atoms": 8, "film_atoms_near_the_least": 6, "near_means_within_angstrom": 0.35}}, "in_the_top_angstrom_of_a_cell_of_the_bare_face": "1 Li and 1 O", "area_angstrom2": 63.1, "film_principal_strains": [-0.0205, -0.0306], "angle_as_laid_between_film_shortest_in_plane_bond_and_face_shortest_repeat_degrees": 0.0, "k_mesh": [5, 2, 1], "electron_barrier_with_HSE06_edges_eV": 4.51, "ceramic_HSE06_gap_on_its_mesh_eV": 6.67, "barrier_range_over_the_middle_atoms_eV": 0.18, "barrier_definition": "The bulk's HSE06 conduction edge, lined up on the electrostatic potential at the slab's middle atoms, less the slab's r²SCAN+rVV10 Fermi level. The range is the span of those atoms' line-ups. That span is between single sites of a thin, relaxed slab, and isn't the mean's error. In 173 test designs the innermost atoms alone moved the mean by at most about 0.25 eV.", "bulk_HSE06_and_r2SCAN_edges_seconds_on_16_CPUs": 6, "structure_relaxed_by_PET_MAD": {"cell_angstrom": [[4.839, 2.794, 0.0], [-8.064, 8.381, 0.0], [0.0, 0.0, 28.891]], "elements": ["Li", "Li", "Li", "Li", "Li", "Li", "Li", "O", "O", "O", "O", "O", "O", "O", "Li", "Li", "Li", "Li", "Li", "Li", "Li", "Li", "Li", "Li", "Li", "Li", "Li", "Li", "O", "O", "O", "O", "O", "O", "O", "Li", "Li", "Li", "Li", "Li", "Li", "Li", "Li", "Li", "Li", "Li", "Li", "Li", "Li", "O", "O", "O", "O", "O", "O", "O", "Li", "Li", "Li", "Li", "Li", "Li", "Li", "Li", "Li", "Li", "Li", "Li", "Li", "Li", "O", "O", "O", "O", "O", "O", "O", "Li", "Li", "Li", "Li", "Li", "Li", "Li", "Ag", "Ag", "Ag", "Ag", "Ag", "Ag", "Ag", "Ag", "Ag", "Ag", "Ag", "Ag", "Ag", "Ag", "Ag", "Ag", "Ag", "Ag", "Ag", "Ag", "Ag", "Ag", "Ag", "Ag", "Ag", "Ag", "Ag", "Ag", "Ag", "Ag", "Ag", "Ag"], "positions_angstrom": [[-6.456, 7.446, 5.5], [-0.005, 7.446, 5.5], [-3.231, 7.446, 5.5], [1.608, 4.652, 5.5], [-1.618, 4.652, 5.5], [-4.844, 10.239, 5.5], [-0.005, 1.859, 5.5], [-3.229, 9.308, 6.133], [-1.616, 6.515, 6.133], [-4.842, 6.515, 6.133], [-0.004, 3.721, 6.133], [-3.229, 3.721, 6.133], [-6.455, 9.308, 6.133], [3.222, 3.721, 6.133], [-4.843, 8.378, 6.797], [-3.23, 5.585, 6.797], [-1.618, 8.378, 6.797], [-1.618, 2.791, 6.797], [-0.005, 5.585, 6.797], [4.834, 2.791, 6.797], [1.608, 2.791, 6.797], [-3.226, 9.31, 8.118], [-1.613, 6.516, 8.118], [-4.839, 6.516, 8.118], [-0.0, 3.723, 8.118], [-3.226, 3.723, 8.118], [-6.452, 9.31, 8.118], [3.226, 3.723, 8.118], [-4.837, 8.381, 8.782], [-3.224, 5.588, 8.782], [-1.611, 8.381, 8.782], [-1.611, 2.794, 8.782], [0.002, 5.588, 8.782], [-8.062, 8.381, 8.782], [1.615, 2.794, 8.782], [-6.451, 7.45, 9.442], [0.0, 7.45, 9.442], [-3.226, 7.45, 9.442], [1.613, 4.656, 9.442], [-1.613, 4.656, 9.442], [3.226, 1.862, 9.442], [0.0, 1.862, 9.442], [-4.839, 8.381, 10.756], [-3.227, 5.587, 10.755], [-1.613, 8.38, 10.755], [-1.614, 2.793, 10.755], [-0.0, 5.586, 10.756], [-0.0, -0.0, 10.755], [1.613, 2.793, 10.757], [-6.449, 7.45, 11.428], [0.001, 7.449, 11.426], [-3.225, 7.448, 11.425], [1.612, 4.655, 11.424], [-1.61, 4.656, 11.428], [-4.839, 10.242, 11.424], [0.003, 1.863, 11.428], [-3.224, 9.315, 12.073], [-1.616, 6.518, 12.073], [-4.841, 6.515, 12.073], [-0.006, 3.721, 12.075], [-3.223, 3.724, 12.073], [1.606, 0.928, 12.074], [3.231, 3.728, 12.072], [-6.439, 7.441, 13.427], [0.011, 7.431, 13.412], [-3.238, 7.467, 13.408], [1.613, 4.642, 13.404], [-1.617, 4.672, 13.423], [3.215, 1.865, 13.402], [0.005, 1.868, 13.436], [-3.224, 9.303, 14.054], [-1.608, 6.509, 14.071], [-4.843, 6.524, 14.075], [0.002, 3.72, 14.087], [-3.231, 3.73, 14.058], [1.612, 0.932, 14.087], [3.222, 3.722, 14.049], [-4.835, 8.42, 14.757], [-3.238, 5.635, 14.729], [-1.583, 8.345, 14.721], [-1.63, 2.814, 14.707], [0.034, 5.566, 14.751], [0.002, -0.018, 14.701], [1.638, 2.804, 14.768], [0.923, 7.135, 17.08], [-0.483, 9.582, 17.05], [-1.934, 12.068, 17.049], [-3.384, 14.581, 17.049], [3.26, 8.687, 17.058], [1.846, 11.117, 17.092], [-4.399, 10.71, 17.136], [-5.774, 13.099, 17.132], [0.359, 5.287, 19.199], [-1.034, 7.738, 19.191], [-2.444, 10.178, 19.192], [-3.857, 12.622, 19.195], [2.799, 6.686, 19.193], [1.388, 9.125, 19.192], [-0.04, 11.557, 19.2], [-1.465, 14.003, 19.208], [0.876, 7.205, 21.354], [-0.535, 9.65, 21.354], [-1.946, 12.094, 21.354], [-3.358, 14.538, 21.354], [3.296, 8.602, 21.354], [1.884, 11.047, 21.354], [-4.366, 10.697, 21.354], [-5.777, 13.142, 21.354], [0.372, 5.285, 23.391], [-1.039, 7.729, 23.391], [-2.45, 10.174, 23.391], [-3.862, 12.618, 23.391], [2.792, 6.682, 23.391], [1.38, 9.126, 23.391], [-0.031, 11.57, 23.391], [-1.442, 14.015, 23.391]]}, "structure_relaxed_by_DFT": {"cell_angstrom": [[4.839, 2.794, 0.0], [-8.064, 8.381, 0.0], [0.0, 0.0, 28.891]], "elements": ["Li", "Li", "Li", "Li", "Li", "Li", "Li", "O", "O", "O", "O", "O", "O", "O", "Li", "Li", "Li", "Li", "Li", "Li", "Li", "Li", "Li", "Li", "Li", "Li", "Li", "Li", "O", "O", "O", "O", "O", "O", "O", "Li", "Li", "Li", "Li", "Li", "Li", "Li", "Li", "Li", "Li", "Li", "Li", "Li", "Li", "O", "O", "O", "O", "O", "O", "O", "Li", "Li", "Li", "Li", "Li", "Li", "Li", "Li", "Li", "Li", "Li", "Li", "Li", "Li", "O", "O", "O", "O", "O", "O", "O", "Li", "Li", "Li", "Li", "Li", "Li", "Li", "Ag", "Ag", "Ag", "Ag", "Ag", "Ag", "Ag", "Ag", "Ag", "Ag", "Ag", "Ag", "Ag", "Ag", "Ag", "Ag", "Ag", "Ag", "Ag", "Ag", "Ag", "Ag", "Ag", "Ag", "Ag", "Ag", "Ag", "Ag", "Ag", "Ag", "Ag", "Ag"], "positions_angstrom": [[-6.456, 7.446, 5.5], [-0.005, 7.446, 5.5], [-3.231, 7.446, 5.5], [1.608, 4.652, 5.5], [-1.618, 4.652, 5.5], [-4.844, 10.239, 5.5], [-0.005, 1.859, 5.5], [-3.229, 9.308, 6.133], [-1.616, 6.515, 6.133], [-4.842, 6.515, 6.133], [-0.004, 3.721, 6.133], [-3.229, 3.721, 6.133], [-6.455, 9.308, 6.133], [3.222, 3.721, 6.133], [-4.843, 8.378, 6.797], [-3.23, 5.585, 6.797], [-1.618, 8.378, 6.797], [-1.618, 2.791, 6.797], [-0.005, 5.585, 6.797], [4.834, 2.791, 6.797], [1.608, 2.791, 6.797], [-3.226, 9.31, 8.118], [-1.613, 6.516, 8.118], [-4.839, 6.516, 8.118], [-0.0, 3.723, 8.118], [-3.226, 3.723, 8.118], [-6.452, 9.31, 8.118], [3.226, 3.723, 8.118], [-4.837, 8.381, 8.782], [-3.224, 5.588, 8.782], [-1.611, 8.381, 8.782], [-1.611, 2.794, 8.782], [0.002, 5.588, 8.782], [-8.062, 8.381, 8.782], [1.615, 2.794, 8.782], [-6.451, 7.45, 9.442], [0.0, 7.45, 9.442], [-3.226, 7.45, 9.442], [1.613, 4.656, 9.442], [-1.613, 4.656, 9.442], [3.226, 1.862, 9.442], [0.0, 1.862, 9.442], [-4.839, 8.381, 10.76], [-3.227, 5.587, 10.759], [-1.614, 8.38, 10.759], [-1.614, 2.793, 10.759], [-0.0, 5.587, 10.76], [-0.001, -0.001, 10.759], [1.613, 2.794, 10.76], [-6.452, 7.451, 11.431], [-0.002, 7.45, 11.428], [-3.227, 7.447, 11.428], [1.609, 4.655, 11.426], [-1.612, 4.655, 11.43], [-4.842, 10.241, 11.426], [0.002, 1.863, 11.431], [-3.224, 9.313, 12.076], [-1.615, 6.516, 12.077], [-4.843, 6.517, 12.077], [-0.005, 3.722, 12.077], [-3.225, 3.726, 12.076], [1.607, 0.928, 12.077], [3.229, 3.727, 12.074], [-6.444, 7.444, 13.428], [0.004, 7.436, 13.414], [-3.237, 7.46, 13.411], [1.61, 4.646, 13.404], [-1.617, 4.667, 13.425], [3.216, 1.863, 13.403], [0.005, 1.868, 13.431], [-3.226, 9.304, 14.05], [-1.612, 6.507, 14.071], [-4.848, 6.526, 14.077], [-0.0, 3.718, 14.09], [-3.234, 3.73, 14.055], [1.608, 0.933, 14.093], [3.222, 3.724, 14.042], [-4.833, 8.413, 14.749], [-3.24, 5.618, 14.719], [-1.599, 8.354, 14.712], [-1.63, 2.802, 14.693], [0.029, 5.572, 14.743], [-0.005, -0.013, 14.69], [1.639, 2.805, 14.76], [0.909, 7.149, 17.092], [-0.498, 9.594, 17.044], [-1.917, 12.081, 17.017], [-3.362, 14.578, 17.02], [3.267, 8.667, 17.054], [1.851, 11.095, 17.103], [-4.374, 10.714, 17.134], [-5.763, 13.116, 17.13], [0.366, 5.284, 19.182], [-1.039, 7.733, 19.176], [-2.436, 10.184, 19.172], [-3.84, 12.63, 19.172], [2.806, 6.688, 19.172], [1.381, 9.122, 19.176], [-0.036, 11.564, 19.182], [-1.449, 14.011, 19.184], [0.878, 7.206, 21.303], [-0.534, 9.651, 21.303], [-1.945, 12.095, 21.303], [-3.356, 14.54, 21.303], [3.297, 8.603, 21.303], [1.886, 11.048, 21.303], [-4.364, 10.698, 21.303], [-5.775, 13.143, 21.303], [0.374, 5.286, 23.341], [-1.038, 7.73, 23.341], [-2.449, 10.174, 23.341], [-3.86, 12.619, 23.341], [2.793, 6.683, 23.341], [1.382, 9.127, 23.341], [-0.03, 11.571, 23.341], [-1.441, 14.016, 23.341]]}, "run_times": ["search of a film's placings with PET-MAD (116 atoms): 85 s on 16 vCPUs (AMD EPYC).", "r²SCAN+rVV10 relaxation of a slab, 5 runs (32 to 116 atoms): 29 to 137 s each on 16 vCPUs (AMD EPYC).", "r²SCAN+rVV10 levels of a slab (116 atoms): 45 s on 16 vCPUs (AMD EPYC)."]}